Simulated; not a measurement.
{"material": "amorphous Si₉₂Ca₈ oxide", "nominal_atomic_percent": {"Ca": 2.74, "O": 65.75, "Si": 31.51}, "how_its_cells_were_made": "The learned potential PET-MAD-S 1.6 cooled 6 melts of about 100 atoms (starting temperature 4400 to 4500 K) at 96 to 99 K/ps, with its pressure corrected to DFT's, to 45% of their starting temperature, and then to 300 K in a few ps. VASP, in r²SCAN+rVV10 without spin, then relaxed each glass's atoms and volume at 0 K. Springs kept the hot anions from pairing. So fast a quench leaves more disorder than a real glass has, and the composition may really crystallise or unmix.", "cell": "Number 6 of 6. One cell's values scatter about the glass's.", "atoms_in_the_cell": {"Ca": 2, "O": 66, "Si": 32}, "structure": {"method": "A learned potential's quench, last relaxed in r²SCAN+rVV10 by our DFT code.", "cubic_cell_side_angstrom": 11.096, "positions_angstrom": {"Ca": [[8.37, 4.34, 5.9], [0.13, 1.32, 0.23]], "O": [[5.58, 5.24, 8.7], [9.78, 8.64, 3.57], [0.68, 5.8, 9.26], [5.02, 7.62, 4.31], [3.1, 9.51, 8.82], [5.71, 0.63, 4.65], [7.59, 0.93, 2.75], [6.95, 1.16, 9.78], [4.54, 4.19, 11.05], [7.04, 7.61, 3.11], [10.06, 5.67, 1.16], [3.23, 9.57, 1.15], [9.72, 1.44, 9.28], [2.66, 6.84, 5.14], [8.83, 10.47, 10.35], [5.93, 6.19, 6.13], [10.19, 2.02, 2.69], [7.51, 6.75, 8.0], [1.23, 5.2, 6.75], [9.82, 5.49, 7.48], [9.72, 7.97, 8.28], [5.38, 8.15, 1.04], [11.0, 1.35, 6.86], [5.26, 10.49, 10.88], [3.92, 8.94, 6.32], [9.06, 5.9, 9.88], [5.24, 2.27, 6.76], [4.01, 2.69, 4.46], [5.52, 10.37, 2.47], [3.15, 2.76, 1.95], [8.65, 2.73, 7.29], [10.08, 3.61, 4.85], [2.71, 1.99, 6.93], [2.81, 9.2, 4.05], [0.36, 7.65, 6.22], [8.79, 1.66, 0.55], [1.62, 0.58, 8.61], [5.47, 3.85, 2.32], [0.03, 3.38, 8.33], [0.55, 10.52, 3.65], [3.66, 3.59, 8.62], [5.16, 1.81, 0.53], [8.02, 3.48, 2.43], [1.82, 7.81, 10.63], [9.6, 9.43, 6.07], [7.57, 6.63, 0.76], [10.07, 10.32, 1.53], [9.7, 8.08, 0.12], [1.82, 10.95, 5.87], [1.25, 10.22, 10.67], [5.09, 7.74, 8.27], [2.89, 0.57, 3.44], [6.6, 3.04, 4.63], [0.86, 8.67, 1.85], [6.96, 5.39, 4.0], [1.56, 5.53, 0.67], [7.62, 10.01, 4.33], [4.46, 1.19, 9.04], [3.27, 5.93, 9.76], [1.35, 2.48, 4.05], [2.51, 7.28, 7.68], [7.88, 7.59, 5.33], [0.51, 9.53, 8.04], [0.42, 4.37, 2.73], [7.67, 9.24, 1.25], [0.14, 3.38, 0.27]], "Si": [[8.48, 0.95, 10.2], [4.85, 9.68, 1.14], [9.06, 9.5, 0.51], [9.11, 6.54, 0.25], [1.82, 9.01, 0.59], [1.82, 6.22, 10.35], [4.31, 4.74, 9.55], [2.83, 2.19, 3.47], [9.01, 6.55, 8.43], [5.36, 2.12, 5.16], [1.62, 10.13, 9.05], [6.61, 10.98, 3.52], [4.55, 3.16, 1.18], [6.52, 6.91, 4.58], [8.64, 2.01, 2.15], [8.69, 8.9, 4.8], [0.26, 4.67, 1.16], [5.97, 6.48, 7.71], [6.88, 7.84, 1.58], [6.73, 3.98, 3.28], [10.59, 8.68, 7.12], [3.65, 8.13, 4.93], [5.43, 0.89, 10.31], [1.68, 6.71, 6.41], [4.02, 2.23, 7.85], [10.03, 2.25, 7.84], [2.04, 10.6, 4.3], [0.21, 4.92, 7.98], [10.86, 9.49, 2.72], [1.46, 0.97, 7.0], [3.68, 8.38, 7.81], [11.0, 3.17, 3.67]]}}, "density": {"method": "The volume that VASP's r²SCAN+rVV10 gave after the learned potential's quench.", "known_error": "It was 4% from the measured density (root mean square) in 45 oxide glasses and dense films.", "g_per_cm3": 2.47}, "thermal_conductivity": {"method": "Calculated by the harmonic theory of Allen and Feldman, in r²SCAN+rVV10 without spin, by our plane-wave PAW DFT code. That relaxed the cell's atoms again at its volume, to 0.003 eV/Å, and found its force constants by perturbation theory, at 500 eV and Γ. They were interpolated to 4×4×4 wavevectors, with the long-ranged forces of the Born charges. A mode's diffusivity sums its couplings to the others by the heat flux, and we gave that sum's delta function a Gaussian's standard deviation of 1.5 meV, which is four spacings of the lower half of the modes. The modes have Bose–Einstein statistics, and the structure is frozen at every temperature. Anharmonicity, the long free paths of sound waves, any electrons' heat and a film's interfaces are left out.", "known_error": "It usually reads low, and it failed its check on films. For about 55 bulk oxide glasses at room temperature, it gave a median 0.8 of the measured value, and 0.65 to 1.1 for eight in ten. About a quarter of those were measured as diffusivities, which we multiplied by our own heat capacities. For 19 oxide and nitride films the median was 0.8 too, but that range was 0.5 to 1.6, and it predicted the changes between one laboratory's films no better than assuming none. In–Zn and In–Ga–Zn oxides read 0.45 to 0.75, and no oxide of Hf or Zr could be checked. Other temperatures are nearly unchecked, and the cold values can be much lower still, as Si₃N₄'s was at 100 K.", "cautions": ["Some of these results are doubtful; see the notes after them."], "at_300_k_w_per_m_k": 0.959, "along_x_y_and_z_at_300_k_w_per_m_k": [1.05, 0.847, 0.981], "by_temperature_w_per_m_k": {"100 K": 0.458, "150 K": 0.648, "200 K": 0.784, "250 K": 0.883, "300 K": 0.959, "400 K": 1.06, "500 K": 1.13, "600 K": 1.17}, "notes_on_the_results": {"cautions": ["In this cell, some interpolated modes away from Γ are imaginary, and are left out."]}}, "dielectric_response": {"method": "Perturbation theory in r²SCAN+rVV10 by our DFT code, on a shifted 2×2×2 mesh, with the ions' part from the harmonic modes at Γ. One soft mode can dominate that part in a cell.", "known_error": "These weren't themselves checked against measurements. In 356 oxide cells both constants were a median 2% above those of a method in VASP, whose static constant erred by about 25% against measured oxides. That one was 1.6 to 1.8 times too high for five of nine films with much La or Zr, and only 0.4 to 0.6 of the four highest measured constants, those of Nb₂O₅, SrTa₂O₆, LaLuO₃ and a bismuth borate.", "electronic_dielectric_constant": 2.32, "static_dielectric_constant": 5.16, "mean_born_charges_e": {"Ca": 2.37, "O": -1.66, "Si": 3.27}}, "run_times": ["r²SCAN+rVV10 relaxation, perturbation theory with a field and Allen–Feldman sums in our DFT code (100 atoms): 390 s on 16 vCPUs (AMD EPYC)."]}